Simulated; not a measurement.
{"formula": "Ba4SrGaAl5", "space_group": "P-6m2", "property": "relaxed structure and formation energy", "method": {"name": "r²SCAN", "program": "dft", "known_error": "On alloys and other crystals with few anions or none in our tests, it missed measured formation enthalpies by 0.05 eV per atom and volumes by 1.5% on average. Its competing phases and elements may have used any of our builds. Put on one zero, their energies agreed within 0.13 meV per atom in nine of ten, but about one magnetic run in fifty ended in another state."}, "notes": ["A learned potential took the relaxation's first steps, and DFT finished it. No distortion of lower symmetry was looked for, except any that an order of spins or orbitals brings, so the crystal may be unstable against one.", "The hull is built from a list of measured and predicted phases of these elements, in the same method. Most of those were relaxed by a learned potential and then loosely by DFT, which in a few left the potential's cell as it was.", "The states at the Fermi level are averaged over about 0.1 eV.", "A label such as Ba1 counts that element's sites, in the structure's order.", "Our list of phases has no other structure of this formula, so none was compared."], "caution": "Some of these results are doubtful; see the notes after them.", "values": {"formation_energy_eV_per_atom": -0.311, "energy_above_hull_meV_per_atom": 20, "cohesive_energy_eV_per_atom": 3.11, "band_gap_eV": 0.0, "states_at_fermi_level_per_eV_per_atom": 0.5, "unenhanced_sommerfeld_coefficient_mJ_per_K2_per_mol_of_atoms": 1.18, "density_g_per_cm3": 4.05, "volume_Å3_per_atom": 31.35, "magnetic_order": "antiferromagnetic", "kind_of_order_is_decided_in_this_method": true, "net_moment_μB_per_formula_unit": 0.0, "dimensions_of_bonding": 3, "is_polar": false, "nearest_neighbours_Å": {"Al–Al": 2.71, "Ba–Al": 3.48, "Sr–Ga": 3.48}, "neighbours": {"Ba1": "9 Al (3 at 3.48 and 6 at 3.61 Å), 1 Ga at 3.50 Å and 4 Ba (3 at 3.73 and 1 at 3.94 Å)", "Ba2": "6 Al (3 at 3.68 and 3 at 3.73 Å), 4 Ba (3 at 3.73 and 1 at 4.32 Å), 3 Sr at 4.10 Å and 3 Ga at 4.10 Å", "Sr": "3 Ga at 3.48 Å, 2 Al at 3.50 Å and 6 Ba at 4.10 Å", "Ga": "3 Sr at 3.48 Å and 8 Ba (2 at 3.50 and 6 at 4.10 Å)", "Al1": "3 Al at 2.71 Å, 6 Ba (3 at 3.48 and 3 at 3.73 Å) and 1 Sr at 3.50 Å", "Al2": "6 Al (2 at 2.71, 2 at 2.81 and 2 at 3.22 Å) and 6 Ba (4 at 3.61 and 2 at 3.68 Å) [distorted icosahedron]"}, "lowest_mixture_of_other_formulas": [{"formula": "Ba4Al5", "space_group": "P6_3/mmc", "share_of_atoms": 0.761, "formation_energy_eV_per_atom": -0.292, "structure_is_from": "the Materials Project"}, {"formula": "Sr8Ga7", "space_group": "P2_13", "share_of_atoms": 0.149, "formation_energy_eV_per_atom": -0.481, "structure_is_from": "the Materials Project"}, {"formula": "BaSr2Ga2Al3", "space_group": "P6_3/mmc", "share_of_atoms": 0.045, "formation_energy_eV_per_atom": -0.445, "structure_is_from": "our own calculations"}, {"formula": "Ba4Ga2Al3", "space_group": "P6_3/mmc", "share_of_atoms": 0.045, "formation_energy_eV_per_atom": -0.398, "structure_is_from": "our own calculations"}], "energy_above_that_mixture_meV_per_atom": 20}, "structure": {"cell": {"a": 6.036, "c": 10.93}, "sites": [["Ba", "2g", 0, 0, 0.3199], ["Ba", "2h", "1/3", "2/3", 0.1978], ["Sr", "1e", "2/3", "1/3", 0], ["Ga", "1a", 0, 0, 0], ["Al", "2i", "2/3", "1/3", 0.3201], ["Al", "3k", 0.4888, 0.5112, 0.5]], "relaxed_in": "r²SCAN", "before_relaxation": {"source": "a calculated one from the Open Quantum Materials Database", "space_group": "P-6m2", "cell": {"a": 6.066, "c": 10.952}, "sites": [["Ba", "2g", 0, 0, 0.3241], ["Ba", "2h", "1/3", "2/3", 0.1999], ["Sr", "1e", "2/3", "1/3", 0], ["Ga", "1a", 0, 0, 0], ["Al", "2i", "2/3", "1/3", 0.32], ["Al", "3k", 0.4873, 0.5127, 0.5]]}}, "notes_on_the_results": {"notes": ["The formation energy is relative to bcc Ba, fcc Sr (ferromagnetic in r²SCAN, unlike the real metal; the moments lower that metal by about 8 meV per Sr atom), α-Ga and fcc Al.", "Only some starts reach its moments, and DFT often gives such a metal moments that the real one lacks, so this one's may not be real."]}, "run_times": {"relaxation_and_ground_state": ["The learned potential PET-MAD, first guess at the structure, which DFT may not use (11 atoms): 19 s on 4 vCPUs (AMD EPYC).", "r²SCAN single point, 6 runs (11 atoms): from 10 s (144 k-points, light settings) to 51 s (144 k-points, spin-polarised, light settings) on 4 vCPUs (AMD EPYC), summing to 2.6 min.", "r²SCAN single point, 5 runs (spin-polarised): from 14 s (22 atoms, 72 k-points, light settings) to 2.0 min (22 atoms, 256 k-points) on 16 vCPUs (AMD EPYC), summing to 3.6 min.", "r²SCAN relaxation, 3 runs (5 steps): from 12 s (11 atoms, 196 k-points) to 48 s (22 atoms, 72 k-points, spin-polarised) on 16 vCPUs (AMD EPYC), summing to 83 s.", "r²SCAN single point with band energies (22 atoms, 256 k-points, bands at 77 k-points, spin-polarised): 1.9 min on 16 vCPUs (AMD EPYC).", "Together these used 2.0 vCPU-hours."]}}